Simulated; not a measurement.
{"formula": "Cu2CdSiTe4", "space_group": "I-42m", "property": "point defect", "of": {"defect": "In on Cd's site"}, "method": {"name": "r²SCAN+rVV10 supercell at one k-point, searched from several starting structures in PBEsol, corrected for its size, and set against HSE06's band edges", "program": "VASP 6.6.1, with our DFT code for the band edges and the permittivity, and pydefect 0.10.1 for the correction", "known_error": "Twenty donors' levels were 0.15 eV from measured ones on average, but the seven deeper than 0.1 eV were 0.4 off and the worst 1.4; formation energies were 0.5 eV off for Schottky and Frenkel pairs, nearly all in halides, and a like calculation of neutral oxygen vacancies was 0.8 eV off."}, "notes": ["Charges from +1 to −1 were calculated, in a supercell of 48 atoms whose images lie 11.3 Å apart. There, at one mean-value k-point, away from Γ, VASP relaxed ten defect structures with PBEsol, and then, with r²SCAN+rVV10, the best at each charge that the defect held. A relaxation stops, often at its first step in the second functional, once it is predicted to gain under 4 meV more in the first or 8 meV in the second, and that gain is counted. One that runs out of steps may have up to 50 meV left. The size correction (after Kumagai and Oba) uses a static permittivity of 12.4 to 12.6 by axis.", "The remaining notes are on the crystal's structure and ground state.", "r²SCAN+rVV10 puts Cu's and Ag's filled d levels too high, so such a compound's gap is typically 0.6 to 1.1 eV too narrow, and can close.", "With spin–orbit coupling a gap in r²SCAN+rVV10 is usually too narrow, so it needn't be nearer the real one than the gap without."], "caution": "Some of these results are doubtful; see the notes after them.", "values": {"host_band_gap_eV": 1.29, "stable_charges": [1, 0, -1], "transition_levels": [{"charges": "+1/0", "above_valence_band_eV": 1.14, "below_conduction_band_eV": 0.15}, {"charges": "0/-1", "above_valence_band_eV": 1.22, "below_conduction_band_eV": 0.07}], "formation_energy_with_fermi_level_at_valence_band_top_eV": {"+1": 0.02, "0": 1.16, "-1": 2.38}, "formation_energy_with_fermi_level_in_mid_gap_eV": 0.67, "growth_for_these_energies": {"favours_the_defect": "most", "chemical_potentials_from_elements_at_0_K_eV": {"In": -1.03, "Cd": -0.89}, "in_equilibrium_with": ["the phases into which the crystal would decompose, in its place", "solid CdTe from the Materials Project", "solid Cu₄Si from our own calculations", "solid Cu₃SiTe₄ from Alexandria", "solid InSiTe₃ from the Materials Project"]}, "unpaired_electrons": {"+1": 0, "0": 1, "-1": 0}, "capture_of_a_carrier": {"charge_before": 0, "captures": "hole", "zero_phonon_line_eV": 1.14, "relaxation_energy_eV": 0.22, "mean_phonon_energy_meV": 20, "huang_rhys_factor": 11.0, "classical_barrier_to_nonradiative_capture_eV": 0.95, "emission_peak_if_radiative_eV": 0.92, "emission_width_at_300_K_eV": 0.26}}, "structure": {"cell": {"a": 6.116, "c": 11.785}, "sites": [["Cu", "4d", 0, 0.5, 0.25], ["Cd", "2a", 0, 0, 0], ["Si", "2b", 0, 0, 0.5], ["Te", "8i", 0.2299, 0.2299, 0.3652]], "relaxed_in": "r²SCAN+rVV10", "starting_structure": "a calculated one from the Materials Project"}, "ground_state": {"method": "r²SCAN+rVV10", "program": "our DFT code", "energy_above_hull_meV_per_atom": 8, "magnetic_order": "none"}, "notes_on_the_results": {"notes": ["Aligned by the mean electrostatic potential, HSE06's valence-band top lies 0.43 eV below r²SCAN+rVV10's, and its conduction-band bottom 0.12 eV above r²SCAN+rVV10's, whose gap is 0.75 eV with the supercell's settings. These values leave out spin–orbit coupling, which narrows the ground state's gap by 0.17 eV. Unless it is said below, a deep level stays put while those edges move, so its depth changes by that edge's shift.", "At a charge of +1, it has 4 Te at 2.82 Å, where Cd had 4 Te at 2.83 Å. At a charge of 0, with one unpaired electron and 42% of the atoms' spin on one In and one Te, it has 4 Te at 2.93 to 2.96 Å, where Cd had 4 Te at 2.83 Å. At a charge of −1, it has 2 Cu at 2.93 to 3.03 Å, 4 Te at 2.96 to 3.42 Å and 1 Si at 3.32 Å, where Cd had 4 Te at 2.83 Å (of which 1 Te is now 4.08 Å away), and lies 1.6 Å off the site.", "These energies put the crystal 8 meV per atom above its competing phases of other formulas, which is within the functional's error, so it is taken as level with them, which narrows the chemical potentials' range or fixes them.", "At a charge of 0 the defect can capture a hole from the valence-band top, which frees 1.14 eV. The atoms then move, by 3.7 amu^½ Å in mass-weighted distance, and give 0.22 eV to phonons, so the emission peaks at 0.92 eV. By the forces that set off that motion, the phonons' mean energy is 20 meV, and so the Huang–Rhys factor is 11. That makes the band 0.16 eV wide at half its height in the cold, and 0.26 eV at 300 K. The two states' parabolas cross 0.95 eV up, which is the classical barrier to capture without light. Any error in HSE06's gap passes into these energies. Stiff modes rule the phonons' mean energy, so the Huang–Rhys factor is a lower bound. In our tests in GaN, this method's emission peaks were 0.15 to 0.9 eV too low.", "The level (0/−1) lies inside r²SCAN's own conduction band, and would leave the gap if it moved with that edge to HSE06's. The level (0/−1) lies so near the conduction-band bottom that the charge −1 may not be stable. The charge 0 is stable by only 0.04 eV, which is within this method's error, so it may not be stable at all. Only the nearest neighbours are listed, so longer bonds may be left out."]}, "run_times": {"this_property": ["Our DFT code, r²SCAN single point, 2 runs (8 atoms): 11 s (75 k-points) and 17 s (200 k-points) on 4 vCPUs (Intel Xeon).", "Our DFT code, r²SCAN single point with band energies, 3 runs (8 atoms, 5×5×5 k-mesh): from 7 s (bands at 4 k-points) to 17 s (bands at 70 k-points) on 4 vCPUs (AMD EPYC), summing to 32 s.", "Our DFT code, HSE06 single point with band energies (8 atoms, 75 k-points, bands at 3 k-points): 75 s on 16 vCPUs (Intel Xeon).", "Our DFT code, r²SCAN DFPT Γ-point phonons, permittivity and Born charges with their ground state (8 atoms, 200 k-points, further k-points of its own for the field's response): 4.3 min on 4 vCPUs (Intel Xeon 6975P-C).", "pydefect, finite-size charge corrections, 14 runs: 2 to 3 s each on 4 vCPUs, summing to 31 s.", "Its runs, timed or not, include those on the perfect crystal, and any on an element, but not those behind its hull of competing phases."]}}